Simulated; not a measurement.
{"fragment": "SiFI2", "formula": "SiFI2", "face": "NiSi₂(111)", "about": "Part of a network of reactions for the thermal atomic layer deposition of NiSi2 on itself. The slab was cut from the crystal at rev-vdW-DF2's lattice (a = 5.437 Å), and is 10.9 Å thick, with its lowest 50% of atoms held and Si outermost. In rev-vdW-DF2 it had the lowest surface energy of 18 endings of 9 low-index faces that aren't polar, each in its smallest cell, at chemical potentials midway between those of the film's equilibria with its two neighbouring solids. In rev-vdW-DF2's tests of this slab with Cl, CO and an adatom, a finer k-mesh than the energies' moved an energy of adsorption by up to 0.02 eV (2.5%), a wider cell (where the site was the same) by 0.009 eV (1.1%), and more held layers by 0.01 eV (1.2%), where the percentages are of those energies' mean size.", "method": "Plane-wave PAW DFT. rev-vdW-DF2 made the structures and vibrations, from starts that learned potentials proposed, and r²SCAN+rVV10, optB88-vdW and RPBE are single points on those structures. optB88-vdW is close kin to rev-vdW-DF2, so their agreement shows little, and RPBE has no dispersion, so it binds large fragments too weakly. A star marks what is adsorbed. Each fragment is alone in its cell on a clean face, where a film that grows is crowded and rough. Energies are electronic, with no zero-point energy unless they say so. The slab is Ni36Si72, with its lowest 54 atoms held, in a cell of 1.15 nm² by 27.5 Å, with a dipole correction. Its k-mesh is 2×2 shifted for structures and 3×3 shifted for energies, which are extrapolated from a Gaussian smearing of 0.2 eV. Each energy had a search for lower electronic states. rev-vdW-DF2's also tested for a magnet, and the other methods have spin only where it found one. Free molecules and solids were relaxed in rev-vdW-DF2 too, in cells and meshes of their own, and each method has one cutoff for them and the slab. Atoms count as bonded within 1.22 times the sum of their covalent radii plus 0.1 Å, and hollows of different stacking aren't told apart. Wavenumbers are with the slab held still, so by the reduced mass the stretch of a bond to one of its atoms is too low, by up to about half where that atom is much the lighter.", "search": "The learned potential PET-MAD relaxed 56 starts, which were made by docking it at random sites. It then tried 32 changes to the lowest. Another learned potential relaxed 96 more starts. DFT relaxed 3 of the proposed structures.", "known_errors": ["Against 9 binding energies of H, O and small molecules on Ru, Rh and Ir, derived from measurements, the mean absolute error was 0.33 eV (29% of the mean size) in rev-vdW-DF2, 0.49 (43%) in r²SCAN+rVV10, 0.33 (29%) in optB88-vdW and 0.29 (25%) in RPBE. In rev-vdW-DF2, all of them were too strong. RPBE's error is mostly that of NH₃ and two alkanes, which it binds too weakly or not at all. In rev-vdW-DF2, 7 differences between them of over 0.2 eV (0.61 on average) were 25% off, and 100% had the right sign. So rev-vdW-DF2 missed our pass mark (0.2 eV and 25%, with differences under 50% off and 85% right in sign). Trends between faces are barely tested. No measured case had a halogen, a precursor or a large ligand, or was on Mo or a compound.", "A random 75 early fragments were searched again, about three times as hard and from another seed. In rev-vdW-DF2 that found a state over 0.1 eV lower (3% of a mean formation energy) in 6 of them, by at most 0.8 eV. The larger ones among them had had about 50 to 65 starts on PET-MAD, where later ones have 112."], "first_starts_that_became_something_else_on_PET-MAD": {"SiFI* + I*": 6, "SiI2* + F*": 4, "SiF* + 2 I*": 2}, "formation_energy_eV": {"reaction": "HF(g) + SiH4(g) + 2 HI(g) → SiFI2* + 3.5 H2(g)", "rev-vdW-DF2": -3.61, "r²SCAN+rVV10": -3.8, "optB88-vdW": -3.78, "RPBE": -2.54, "range": "1.26 eV, 37% of their mean size (0.19 eV without RPBE)", "signs": "agree"}, "in_rev-vdW-DF2": {"bonded": "Si to 1 Si", "bonds_to_the_slab_Å": {"Si2–Si(s)": [2.35]}, "own_bonds_Å": {"F1–Si2": 1.61, "Si2–I3": 2.48, "Si2–I4": 2.48}, "bader_charge_e": -0.21, "bader_charges_e": {"F1": -0.86, "Si2": 1.54, "I3": -0.45, "I4": -0.45}, "work_function_eV": {"clean": 4.74, "with_it": 4.93}, "largest_move_of_a_slab_atom_Å": 0.04, "wavenumbers_cm-1": "13 17 21 50 52 88 146 171 203 375 387 821", "structure_Å": "F1 0.00 0.00 2.87; Si2 1.32 0.75 2.33; I3 1.25 3.05 3.26; I4 3.26 -0.46 3.27; Si(s) 1.38 0.78 -0.02"}, "run_times": ["a search for a fragment's poses with the learned potential PET-MAD (112 atoms): 330 s on 16 vCPUs (AMD EPYC).", "relaxations with a learned potential, and not DFT (112 atoms): 24 s on one shared H100.", "rev-vdW-DF2 relaxation of a slab, 4 runs (108 to 112 atoms): 33 to 178 s each on 16 vCPUs (AMD EPYC).", "rev-vdW-DF2 single point on a slab, with a search for lower electronic states, 3 runs (108 to 112 atoms): 26 to 358 s each on 16 vCPUs (AMD EPYC).", "r²SCAN+rVV10 single point on a slab, with a search for lower electronic states, 2 runs (108 to 112 atoms): 128 to 156 s each on 16 vCPUs (AMD EPYC).", "optB88-vdW single point on a slab, with a search for lower electronic states, 2 runs (108 to 112 atoms): 47 to 91 s each on 16 vCPUs (AMD EPYC, Intel Xeon).", "RPBE single point on a slab, with a search for lower electronic states, 2 runs (108 to 112 atoms): 45 to 53 s each on 16 vCPUs (AMD EPYC).", "rev-vdW-DF2 force constants of an adsorbate by finite differences in the DFT code (112 atoms): 341 s on 16 vCPUs (AMD EPYC)."]}